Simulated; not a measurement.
{"formula": "Ba2ZrS4", "space_group": "I4/mmm", "property": "Seebeck coefficient against doping and temperature", "of": {"carriers": "electrons"}, "method": {"name": "Boltzmann equation at a constant relaxation time, on r²SCAN's bands with spin–orbit coupling and without rVV10", "program": "The DFT code and BoltzTraP2 26.3.1", "known_error": "In our tests on 18 doped crystals with gaps under 1 eV in r²SCAN, it missed 76 measured coefficients by 24 μV/K in the median, and nine in ten by under 100."}, "notes": ["BoltzTraP2 interpolated the bands from 202 k-points that symmetry leaves distinct, and misses further points near the edges by about 2 meV.", "Each mass is that of one parabolic band with as many electrons and the same conductivity or Seebeck coefficient. Those are of the electrons alone, and count the undoped crystal's own among them.", "While one sign of carrier conducts, the coefficient depends on how the relaxation time changes with energy, and not on its length. The second set of values has scattering in proportion to the density of states, which in doped crystals missed measurements by more, nearly always falling short, and sometimes had the wrong sign.", "The highest power factor is sought among the dopings of 10¹⁷ to 10²¹ per cm³ that give the coefficient the carriers' own sign, and leave the Fermi level within 0.5 eV of the gap.", "Doping only moves the Fermi level in the static crystal's bands, which is crude at 10²¹ per cm³. Phonon drag and polarons are left out, and whether the crystal can be so doped or so heated isn't calculated."], "caution": "Some of these results are doubtful; see the notes after them.", "structure": {"cell": {"a": 4.959, "c": 15.761}, "sites": [["Ba", "4e", 0, 0, 0.3582], ["Zr", "2a", 0, 0, 0], ["S", "4c", 0, 0.5, 0], ["S", "4e", 0, 0, 0.1636]], "relaxed_in": "r²SCAN+rVV10", "starting_structure": "a calculated one from the Materials Project"}, "values": {"net_doping_per_cm3": [1e+18, 1e+19, 1e+20, 1e+21], "seebeck_coefficient_microvolt_per_K": {"300 K": [-452, -254, -71, null], "600 K": [-512, -314, -121, null], "900 K": [-457, -348, -155, null]}, "seebeck_coefficient_with_scattering_by_density_of_states_microvolt_per_K": {"300 K": [-442, -245, -65, null], "600 K": [-503, -305, -111, null], "900 K": [-502, -338, -142, null]}, "seebeck_coefficient_by_axis_microvolt_per_K": {"a": {"300 K": [-452, -254, -71, null], "600 K": [-512, -314, -121, null], "900 K": [-490, -349, -155, null]}, "c": {"300 K": [-363, -165, 7, null], "600 K": [328, -215, -33, null], "900 K": [836, 898, -43, null]}}, "conductivity_over_relaxation_time_1e18_per_ohm_m_s": {"300 K": [0.095, 0.95, 8.9, null], "600 K": [0.09, 0.9, 8.6, null], "900 K": [0.13, 0.86, 8.2, null]}, "conductivity_over_relaxation_time_by_axis_1e18_per_ohm_m_s": {"a": {"300 K": [0.14, 1.4, 13, null], "600 K": [0.14, 1.3, 13, null], "900 K": [0.18, 1.3, 12, null]}, "c": {"300 K": [4.3e-05, 0.00036, 0.00094, null], "600 K": [3.4e-05, 0.00018, 0.00079, null], "900 K": [0.0096, 0.0014, 0.00081, null]}}, "undoped_seebeck_coefficient_microvolt_per_K": {"600 K": -502, "900 K": -377}, "undoped_seebeck_coefficient_with_scattering_by_density_of_states_microvolt_per_K": {"600 K": -785, "900 K": -542}, "undoped_seebeck_coefficient_by_axis_microvolt_per_K": {"a": {"600 K": -688, "900 K": -477}, "c": {"600 K": 1035, "900 K": 784}}, "undoped_conductivity_over_relaxation_time_1e18_per_ohm_m_s": {"600 K": 0.0023, "900 K": 0.075}, "undoped_conductivity_over_relaxation_time_by_axis_1e18_per_ohm_m_s": {"a": {"600 K": 0.0031, "900 K": 0.1}, "c": {"600 K": 0.00074, "900 K": 0.018}}, "undoped_carriers_of_each_sign_per_cm3": {"600 K": 2.1e+16, "900 K": 7.5e+17}, "fermi_level_above_the_conduction_band_bottom_eV": {"300 K": [-0.08, -0.02, 0.1, null], "600 K": [-0.2, -0.08, 0.09, null], "900 K": [-0.31, -0.16, 0.06, null]}, "conductivity_mass_in_electron_masses": {"300 K": [0.3, 0.3, 0.32, null], "600 K": [0.31, 0.31, 0.33, null], "900 K": [0.33, 0.33, 0.34, null]}, "seebeck_mass_in_electron_masses": {"300 K": [0.72, 0.7, 0.53, null], "600 K": [0.58, 0.57, 0.49, null], "900 K": [0.51, 0.51, 0.46, null]}, "highest_power_factor_over_relaxation_time_1e10_W_per_m_K2_s": {"300 K": 7.3, "600 K": 14, "900 K": 20}, "doping_at_that_power_factor_per_cm3": {"300 K": 3e+19, "600 K": 5e+19, "900 K": 8e+19}, "seebeck_coefficient_at_that_power_factor_microvolt_per_K": {"300 K": -169, "600 K": -171, "900 K": -171}, "gap_of_these_bands_eV": 0.9}, "ground_state": {"method": "r²SCAN+rVV10", "program": "dft", "energy_above_hull_meV_per_atom": 0, "magnetic_order": "none"}, "notes_on_the_results": {"notes": ["The undoped crystal's own electrons and holes change the coefficient by 10 μV/K or more up to 10¹⁸ per cm³ at 900 K, and the second set's often at heavier doping and lower temperature too. Those values hang on the gap, and on giving electrons and holes the same relaxation time. r²SCAN usually makes a gap too narrow. HSE06 gives these bands a gap of 1.35 eV.", "The bands have a gap of 0.90 eV, against a gap of 0.90 eV without spin–orbit coupling.", "Within 0.3 eV of their bottom, the conduction bands have minima at Γ (one valley).", "The undoped values hang on the gap, and the coefficient above all on the assumption that electrons and holes have the same relaxation time. At 600 K they hold only for a perfect crystal, since a real one's defects can outnumber so few carriers. At 300 K the gap is too wide for the sums to give them.", "A null Seebeck coefficient at one doping is where the Fermi level would lie over 0.5 eV beyond the gap, which wasn't calculated.", "The values without an axis are for grains of all orientations side by side. It can conduct under 5% as well along c as it does at best, so the coefficient there is of little use, and a few carriers of the other sign can set it.", "The remaining notes are on the crystal's structure and ground state.", "At its size, the gap in r²SCAN+rVV10 is typically 20 to 40% too narrow, by our tests, and can be under half the real one."]}, "run_times": {"this_property": ["r²SCAN single point, 2 runs (7 atoms): 6 s (75 k-points) and 11 s (243 k-points) on 4 vCPUs (AMD EPYC).", "r²SCAN single point with band energies, 2 runs (7 atoms, 147 k-points): 9 s (bands at 7 k-points) and 12 s (bands at 66 k-points) on 4 vCPUs (AMD EPYC).", "r²SCAN+SOC single point with band energies, 3 runs (7 atoms, 100 k-points): from 7 s (bands at 30 k-points) to 21 s (bands at 123 k-points) on 16 vCPUs (AMD EPYC), summing to 45 s.", "BoltzTraP2, band interpolation and Boltzmann transport (7 atoms, 9 bands, 202 irreducible k-points): 5 s on 4 vCPUs (Intel Xeon).", "BoltzTraP2, band interpolation and search for valleys (7 atoms, 9 bands, 202 irreducible k-points): 2 s on 4 vCPUs (Intel Xeon).", "Together these used 15 vCPU-minutes."]}}